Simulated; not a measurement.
{"series": "SiHBr* → SiBr* + H*, on the clean faces of conductors", "what_changes": "the face", "about": "These values are gathered from the members' own records, and the series may have further members that aren't given here. A pair of members is compared in the methods that have both. The methods disagree on it if two put it in opposite orders, each by more than any stated margin, and it's otherwise too close to tell if one is within that margin. Signs are counted likewise. A percentage is null where the mean size is within the margin. Agreement between methods doesn't show that they're right.", "quantities": [{"quantity": "the reaction's energy, in eV", "methods_and_checks": ["Plane-wave PAW DFT. rev-vdW-DF2 made the structures and vibrations, from starts that learned potentials proposed, and r²SCAN+rVV10, optB88-vdW and RPBE are single points on those structures. optB88-vdW is close kin to rev-vdW-DF2, so their agreement shows little, and RPBE has no dispersion, so it binds large fragments too weakly. A star marks what is adsorbed. Each fragment is alone in its cell on a clean face, where a film that grows is crowded and rough. Energies are electronic, with no zero-point energy unless they say so. Against 9 binding energies of H, O and small molecules on Ru, Rh and Ir, derived from measurements, the mean absolute error was 0.33 eV (29% of the mean size) in rev-vdW-DF2, 0.49 (43%) in r²SCAN+rVV10, 0.33 (29%) in optB88-vdW and 0.29 (25%) in RPBE. In rev-vdW-DF2, all of them were too strong. RPBE's error is mostly that of NH₃ and two alkanes, which it binds too weakly or not at all. In rev-vdW-DF2, 7 differences between them of over 0.2 eV (0.61 on average) were 25% off, and 100% had the right sign. So rev-vdW-DF2 missed our pass mark (0.2 eV and 25%, with differences under 50% off and 85% right in sign). Trends between faces are barely tested. No measured case had a halogen, a precursor or a large ligand, or was on Mo or a compound."], "members": [{"member": "C49-TiSi₂(021)", "rev-vdW-DF2": -0.48, "r²SCAN+rVV10": -0.5, "RPBE": -0.44}, {"member": "C54-TiSi₂(111)", "rev-vdW-DF2": 0.03, "r²SCAN+rVV10": 0.11, "optB88-vdW": 0.13, "RPBE": 0.2}, {"member": "C54-TiSi₂(131)", "rev-vdW-DF2": 0.71, "r²SCAN+rVV10": 0.99, "optB88-vdW": 0.66, "RPBE": 0.82}, {"member": "HfSi(210)", "rev-vdW-DF2": 0.21, "r²SCAN+rVV10": 0.25, "optB88-vdW": 0.2, "RPBE": 0.2}, {"member": "Mo(321)", "rev-vdW-DF2": 0.31, "r²SCAN+rVV10": 0.34, "optB88-vdW": 0.21, "RPBE": 0.04}, {"member": "Mo₃Si(110)", "rev-vdW-DF2": 0.2, "r²SCAN+rVV10": 0.18, "optB88-vdW": 0.25, "RPBE": 0.25}, {"member": "Mo₅Si₃(110)", "rev-vdW-DF2": -0.24, "r²SCAN+rVV10": -0.29, "optB88-vdW": -0.18, "RPBE": -0.26}, {"member": "NbSi₂(10-12)", "rev-vdW-DF2": -0.45, "r²SCAN+rVV10": -0.53, "optB88-vdW": -0.45, "RPBE": -0.44}, {"member": "TaSi₂(10-12)", "note": "SiHBr* moves an atom of the slab by 1.15 Å, so it doesn't simply lie on the face as that was cut.", "rev-vdW-DF2": -0.2, "r²SCAN+rVV10": -0.3, "optB88-vdW": -0.11, "RPBE": -0.23}, {"member": "TiSi(210)", "rev-vdW-DF2": 0.22, "r²SCAN+rVV10": 0.25, "optB88-vdW": 0.2, "RPBE": 0.21}, {"member": "W(110)", "rev-vdW-DF2": -0.5, "r²SCAN+rVV10": -0.58, "optB88-vdW": -0.49, "RPBE": -0.5}, {"member": "ZrSi₂(021)", "rev-vdW-DF2": -0.63, "r²SCAN+rVV10": -0.66, "optB88-vdW": -0.54, "RPBE": -0.64}, {"member": "hexagonal MoSi₂(10-11)", "rev-vdW-DF2": -0.49, "r²SCAN+rVV10": -0.58, "RPBE": -0.52}, {"member": "tetragonal MoSi₂(110)", "rev-vdW-DF2": -0.04, "r²SCAN+rVV10": 0.14, "optB88-vdW": -0.07, "RPBE": 0.21}, {"member": "tetragonal MoSi₂(112)", "note": "SiBr* moves distant atoms of the slab by up to 0.43 Å, so its energy may include a change of the face itself.", "rev-vdW-DF2": -0.16, "r²SCAN+rVV10": -0.19, "optB88-vdW": -0.08, "RPBE": -0.21}, {"member": "tetragonal WSi₂(112)", "note": "SiHBr* moves distant atoms of the slab by up to 0.46 Å, so its energy may include a change of the face itself.", "rev-vdW-DF2": -0.18, "r²SCAN+rVV10": -0.22, "optB88-vdW": -0.17, "RPBE": -0.25}]}, {"quantity": "the barrier, as the rise from the reactants to the highest of them, the top and the products, in eV"}]}